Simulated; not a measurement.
{"formula": "HfZr2C3", "space_group": "C2/m", "property": "band gap", "method": {"name": "HSE06, without phonons or spin–orbit coupling", "program": "dft", "known_error": "In our tests HSE06 closed several narrow gaps, of up to 0.3 eV, and an optical one of 0.75 eV. A zero can also be false where the real crystal has a lower symmetry."}, "structure": {"cell": {"a": 5.742, "b": 9.943, "c": 5.743, "beta": 109.49}, "sites": [["Hf", "4g", 0, 0.3333, 0], ["Zr", "2a", 0, 0, 0], ["Zr", "2d", 0, 0.5, 0.5], ["Zr", "4h", 0, 0.1666, 0.5], ["C", "4i", 0.2528, 0, 0.7525], ["C", "8j", 0.2499, 0.3323, 0.7526]], "relaxed_in": "r²SCAN", "starting_structure": "a calculated one from the Alexandria database"}, "values": {"band_gap_eV": 0.0}, "ground_state": {"method": "r²SCAN", "program": "dft", "energy_above_hull_meV_per_atom": 3, "band_gap_eV": 0.0, "band_gap_with_spin_orbit_eV": 0.0, "magnetic_order": "none"}, "run_times": {"this_property": ["HSE06 single point with band energies (12 atoms, 96 k-points, bands at 6 k-points): 2.3 min on 16 vCPUs (AMD EPYC)."]}}